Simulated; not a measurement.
{"material": "amorphous SiO₂/largely crystalline HfO₂ with an oxide layer of 50% Ba and 50% In", "family": "dipole layers between amorphous silica and largely crystalline hafnia", "design": {"dopant": "In", "codopant": "Ba", "share": 50}, "added_cations_1e14_per_cm2": {"Ba": 3.63, "In": 3.63}, "method": "Learned potentials made this structure. NEP89 quenched the two films, and PET-MAD relaxed them, and then, with every mass set to 25 u, melted the middle of the stack at 5000 K, held it at 3200 K for 4.5 ps, cooled it to 1400 K in 9 ps and then to 100 K, and relaxed it. r²SCAN at 500 eV (PAW, Γ point, dipole correction) then relaxed it for up to 12 steps, towards 0.12 eV/Å. Atoms tagged 0 stayed where the potentials put them, and those tagged 2 moved as one body. The undoped stacks' and crystalline oxides' values were calculated beforehand in the DFT code, with the same PAW files. A threshold shift is the vacuum step of a blank, which is the same stack with a layer of HfO₂, less this stack's.", "check_against_measurements": "This method missed its check: for six elements, differences between mean shifts were 0.32 V off, where 0.25 was allowed and predicting no change gives 0.44. That supports a large change's direction, and not its size. The other quantities are unchecked. No measured shift was compared for Ba. No measured shift was compared for In.", "limits": "There is no silicon channel, gate metal or fixed charge, and the layer was put at the interface by hand. The potentials have no explicit long-range electrostatics. PET-MAD's energies favour large dipoles more than r²SCAN's do, so it probably exaggerates differences between layers. The slab's free faces can set its gap. The melt's height is fixed by an assumed volume for each oxide, which the added thickness mostly repeats.", "note": "This is one small glass. Its step scatters from glass to glass by 0.6 to 1.2 V, depending on the layer, so only the mean of many is a prediction. A state's shares are as the DFT code divides it among the atoms, and another division would give other shares.", "zero_of_the_shifts": "The blank only adds HfO₂ to HfO₂, which should shift nothing, yet its vacuum step lies 0.26 ± 0.05 V from that of the stack with no layer, for an unknown cause. So the zero of these shifts is unsure by about that much, and those from the blank were mostly more negative than the measured ones.", "threshold_shift_of_all_cells_V": {"mean": -0.942, "standard_error": 0.076, "cells": 127, "mean_from_the_stack_with_no_layer": -0.672}, "r2SCAN": {"vacuum_step_hafnia_less_silica_eV": -1.022, "slab_gap_eV": 3.569, "highest_filled_state_shares": {"Si": 0.0, "O": 0.95, "Hf": 0.03, "In": 0.01, "Ba": 0.0}, "lowest_empty_state_shares": {"Si": 0.07, "O": 0.57, "Hf": 0.02, "In": 0.29, "Ba": 0.05}, "threshold_shift_V": -0.756, "largest_force_left_eV_per_angstrom": 0.116, "dopants": {"Ba": {"effective_coordination_number": 5.17, "oxygen_bond_angstrom": 2.726, "share_of_its_oxygens_on_Si": 0.7, "share_of_its_oxygens_on_Hf": 0.39}, "In": {"effective_coordination_number": 4.76, "oxygen_bond_angstrom": 2.125, "share_of_its_oxygens_on_Si": 0.61, "share_of_its_oxygens_on_Hf": 0.39}}, "Si_O_Si_bridges": 40, "oxygens_on_one_Si": 16, "O_O_bonds": 0}, "structure_from_the_learned_potentials": {"cell_angstrom": [10.5, 10.5, 29.0], "elements": "Si O O Si O O O O O O O O O O Si O O O O Si O Si O Si O O O Si O O Si O Si Si O O O O O Si O O Si Si Si Si Si O O O O O O Si Si O O O Si Si Si Si O O O O O O Si Si O O O O O Hf O O Hf Hf O O O Hf Hf O Hf O Hf O O Hf O O O O O O O O O O Hf Hf O Hf O Hf Hf Hf O O Hf O O O O O O O O Hf O O O O O O Hf O O Hf O Hf Hf O Hf O Hf Hf Hf O O O O In In Ba Ba O Ba O O O O In O O In O O Ba", "tags": "011000001100101101111111010100100110011011101011111001101100001100000110122221121212221222111222221221211121111121112211121121211222111122212122111111111111111111", "positions_angstrom": [[5.218, 5.362, 7.774], [0.938, 7.464, 12.166], [8.395, 3.622, 9.25], [4.324, 3.213, 5.885], [1.137, 1.319, 5.701], [6.629, 0.207, 5.903], [0.399, 10.289, 7.855], [4.559, 6.758, 7.215], [0.391, 4.563, 9.317], [1.633, 10.01, 12.207], [2.836, 3.386, 5.243], [2.194, 7.564, 6.431], [0.903, 8.636, 9.883], [7.838, 1.337, 8.02], [1.11, 3.094, 9.039], [8.748, 6.144, 9.794], [4.456, 1.588, 6.014], [8.9, 9.284, 9.247], [4.41, 5.156, 12.937], [5.824, 10.08, 11.879], [5.362, 5.455, 9.349], [4.828, 9.456, 9.083], [5.997, 8.396, 8.867], [6.641, 8.174, 14.125], [0.028, 6.51, 5.282], [10.134, 0.416, 13.828], [10.154, 7.907, 7.436], [0.686, 8.883, 11.524], [5.563, 3.87, 5.009], [4.366, 4.037, 7.307], [1.158, 0.674, 13.251], [4.326, 9.26, 6.062], [7.028, 4.199, 5.71], [9.339, 4.929, 8.893], [9.693, 9.502, 11.649], [3.38, 8.829, 8.427], [7.637, 2.713, 5.919], [5.856, 6.89, 11.642], [8.197, 8.098, 13.643], [1.472, 2.885, 5.979], [3.15, 3.009, 12.91], [8.772, 2.844, 14.085], [5.903, 5.799, 12.81], [0.607, 7.782, 6.112], [1.865, 3.209, 11.917], [0.201, 0.11, 6.233], [8.554, 10.026, 10.653], [8.463, 1.15, 10.51], [0.445, 9.225, 16.007], [4.68, 9.862, 10.682], [5.281, 3.103, 14.471], [1.792, 2.91, 7.571], [9.182, 0.542, 5.922], [3.981, 3.927, 13.969], [8.752, 2.031, 9.169], [9.522, 5.233, 7.332], [7.16, 9.461, 11.17], [2.16, 2.959, 10.279], [10.381, 8.952, 8.668], [7.81, 1.194, 6.419], [5.103, 0.162, 6.455], [3.623, 8.076, 7.001], [10.37, 2.041, 9.036], [6.021, 1.104, 12.321], [5.194, 0.178, 8.063], [0.514, 9.245, 5.398], [6.644, 5.122, 7.006], [0.252, 3.848, 5.506], [9.777, 5.136, 5.745], [9.36, 1.506, 14.826], [1.297, 4.678, 12.092], [8.309, 4.967, 5.023], [10.327, 1.638, 19.774], [5.355, 8.382, 22.167], [5.356, 5.663, 21.982], [1.858, 6.917, 23.564], [1.857, 5.664, 21.982], [8.908, 4.498, 18.458], [8.829, 6.099, 19.786], [5.353, 1.662, 23.555], [6.991, 9.719, 20.412], [3.603, 0.369, 23.92], [3.581, 4.315, 20.368], [7.104, 9.499, 22.452], [0.105, 4.254, 22.47], [1.852, 3.137, 22.173], [3.594, 5.741, 16.936], [7.101, 2.809, 23.99], [8.852, 1.662, 23.558], [8.854, 3.14, 22.177], [2.059, 1.716, 17.958], [3.6, 8.644, 18.1], [5.087, 1.725, 18.242], [7.104, 8.063, 23.986], [1.848, 0.413, 21.969], [8.859, 5.668, 21.988], [8.851, 0.415, 21.969], [1.857, 8.384, 22.166], [0.298, 6.672, 19.147], [0.102, 2.808, 23.991], [5.353, 0.411, 21.968], [5.561, 9.501, 18.235], [3.604, 4.252, 22.462], [1.658, 0.569, 19.808], [0.05, 4.453, 20.423], [1.606, 0.312, 16.414], [3.606, 8.065, 23.985], [1.89, 5.668, 19.829], [3.568, 2.892, 18.729], [8.856, 3.036, 19.852], [7.216, 4.392, 20.418], [1.631, 9.629, 18.321], [5.356, 6.915, 23.565], [7.037, 4.674, 12.543], [3.649, 9.657, 20.05], [3.4, 9.922, 16.558], [7.101, 0.367, 23.925], [3.608, 5.62, 23.937], [4.89, 7.208, 17.135], [6.872, 6.56, 19.132], [9.349, 10.124, 17.9], [3.606, 9.5, 22.448], [7.595, 1.557, 19.54], [10.475, 1.85, 15.954], [7.106, 5.62, 23.942], [8.936, 7.553, 16.721], [8.856, 8.386, 22.174], [0.184, 9.646, 20.4], [8.826, 10.35, 19.768], [5.355, 3.136, 22.171], [0.113, 5.621, 23.945], [1.851, 1.662, 23.557], [8.797, 8.101, 19.293], [5.376, 0.382, 19.753], [5.316, 5.542, 19.797], [5.646, 9.174, 13.242], [0.106, 9.502, 22.45], [0.1, 0.367, 23.926], [8.858, 6.919, 23.571], [10.414, 8.393, 17.937], [7.104, 4.254, 22.467], [2.227, 4.558, 18.143], [3.602, 2.809, 23.986], [0.11, 8.065, 23.984], [6.096, 6.634, 14.198], [9.002, 9.163, 15.271], [6.899, 2.708, 13.208], [5.483, 0.674, 15.858], [0.148, 4.252, 16.674], [2.151, 0.783, 14.505], [9.545, 5.811, 12.444], [8.11, 0.604, 15.302], [3.242, 4.614, 15.26], [2.252, 7.165, 17.274], [0.886, 2.013, 12.369], [6.948, 7.975, 17.585], [4.849, 4.544, 18.101], [3.418, 1.647, 20.232], [6.813, 6.878, 9.851], [6.688, 8.804, 15.622], [3.644, 6.763, 19.55], [2.951, 6.346, 10.923]]}, "structure_after_r2SCAN": {"cell_angstrom": [10.5, 10.5, 29.0], "elements": "Si O O Si O O O O O O O O O O Si O O O O Si O Si O Si O O O Si O O Si O Si Si O O O O O Si O O Si Si Si Si Si O O O O O O Si Si O O O Si Si Si Si O O O O O O Si Si O O O O O Hf O O Hf Hf O O O Hf Hf O Hf O Hf O O Hf O O O O O O O O O O Hf Hf O Hf O Hf Hf Hf O O Hf O O O O O O O O Hf O O O O O O Hf O O Hf O Hf Hf O Hf O Hf Hf Hf O O O O In In Ba Ba O Ba O O O O In O O In O O Ba", "tags": "011000001100101101111111010100100110011011101011111001101100001100000110122221121212221222111222221221211121111121112211121121211222111122212122111111111111111111", "positions_angstrom": [[5.218, 5.362, 7.774], [0.974, 7.425, 12.137], [8.388, 3.609, 9.264], [4.324, 3.213, 5.885], [1.137, 1.319, 5.701], [6.629, 0.207, 5.903], [0.399, 10.289, 7.855], [4.559, 6.758, 7.215], [0.388, 4.538, 9.304], [1.517, 10.037, 12.173], [2.836, 3.386, 5.243], [2.194, 7.564, 6.431], [0.898, 8.621, 9.872], [7.838, 1.337, 8.02], [1.071, 3.056, 9.019], [8.753, 6.129, 9.81], [4.456, 1.588, 6.014], [8.89, 9.277, 9.234], [4.345, 4.892, 12.774], [5.751, 9.995, 11.873], [5.36, 5.446, 9.344], [4.823, 9.444, 9.07], [5.999, 8.388, 8.864], [6.393, 7.96, 14.069], [0.028, 6.51, 5.282], [9.933, 0.353, 13.752], [10.154, 7.907, 7.436], [0.659, 8.837, 11.511], [5.563, 3.87, 5.009], [4.366, 4.037, 7.307], [0.957, 0.655, 13.226], [4.326, 9.26, 6.062], [7.028, 4.199, 5.71], [9.332, 4.915, 8.902], [9.616, 9.33, 11.644], [3.38, 8.829, 8.427], [7.637, 2.713, 5.919], [5.826, 6.754, 11.639], [7.949, 7.938, 13.638], [1.472, 2.885, 5.979], [3.062, 2.754, 12.791], [8.64, 2.764, 14.223], [5.812, 5.609, 12.758], [0.607, 7.782, 6.112], [1.762, 3.112, 11.878], [0.201, 0.11, 6.233], [8.516, 9.965, 10.662], [8.453, 1.097, 10.522], [0.057, 8.82, 15.84], [4.632, 9.815, 10.663], [5.127, 2.923, 14.448], [1.792, 2.91, 7.571], [9.182, 0.542, 5.922], [3.854, 3.708, 13.836], [8.726, 2.011, 9.191], [9.522, 5.233, 7.332], [7.112, 9.407, 11.179], [2.092, 2.862, 10.261], [10.381, 8.952, 8.668], [7.81, 1.194, 6.419], [5.103, 0.162, 6.455], [3.623, 8.076, 7.001], [10.334, 2.012, 9.003], [5.925, 1.005, 12.342], [5.194, 0.178, 8.063], [0.514, 9.245, 5.398], [6.644, 5.122, 7.006], [0.252, 3.848, 5.506], [9.777, 5.136, 5.745], [9.088, 1.298, 14.81], [1.272, 4.606, 12.089], [8.309, 4.967, 5.023], [9.764, 0.983, 19.576], [4.813, 7.74, 21.968], [4.814, 5.021, 21.784], [1.316, 6.276, 23.366], [1.315, 5.022, 21.784], [8.358, 3.932, 18.255], [8.284, 5.479, 19.608], [4.811, 1.02, 23.357], [6.484, 9.101, 20.215], [3.061, -0.273, 23.722], [3.042, 3.734, 20.184], [6.562, 8.858, 22.254], [-0.437, 3.613, 22.272], [1.31, 2.496, 21.975], [3.083, 5.269, 16.824], [6.559, 2.168, 23.791], [8.31, 1.02, 23.36], [8.312, 2.499, 21.979], [1.578, 1.147, 17.903], [3.096, 8.164, 17.916], [4.591, 1.207, 18.076], [6.562, 7.422, 23.788], [1.306, -0.228, 21.771], [8.317, 5.027, 21.79], [8.309, -0.226, 21.771], [1.315, 7.742, 21.968], [-0.242, 6.046, 18.974], [-0.44, 2.167, 23.793], [4.811, -0.23, 21.77], [5.044, 8.988, 18.088], [3.062, 3.61, 22.264], [1.171, -0.019, 19.658], [-0.505, 3.814, 20.221], [1.176, -0.09, 16.288], [3.064, 7.424, 23.786], [1.358, 5.044, 19.638], [3.06, 2.333, 18.582], [8.336, 2.427, 19.619], [6.684, 3.784, 20.213], [1.127, 9.114, 18.14], [4.814, 6.274, 23.367], [7.01, 4.541, 12.588], [3.104, 9.086, 19.871], [2.95, 9.457, 16.401], [6.559, -0.274, 23.727], [3.066, 4.979, 23.739], [4.387, 6.721, 16.995], [6.34, 5.996, 18.973], [8.674, 9.457, 17.604], [3.064, 8.859, 22.25], [7.042, 0.947, 19.371], [10.086, 1.486, 16.062], [6.564, 4.979, 23.744], [8.678, 6.899, 16.481], [8.314, 7.745, 21.976], [-0.356, 9.002, 20.164], [8.303, 9.742, 19.545], [4.813, 2.495, 21.972], [-0.429, 4.98, 23.747], [1.309, 1.02, 23.358], [8.274, 7.485, 19.031], [4.89, -0.149, 19.581], [4.79, 4.973, 19.619], [5.474, 9.043, 13.199], [-0.436, 8.861, 22.252], [-0.442, -0.274, 23.727], [8.316, 6.277, 23.372], [10.014, 7.752, 17.751], [6.562, 3.613, 22.269], [1.683, 3.998, 17.929], [3.06, 2.168, 23.788], [-0.432, 7.423, 23.786], [5.818, 6.443, 14.16], [8.566, 8.976, 15.402], [6.807, 2.578, 13.274], [4.986, 0.325, 15.638], [-0.541, 4.151, 16.389], [1.9, 0.697, 14.531], [9.524, 5.879, 12.566], [7.742, 0.439, 15.057], [2.97, 4.361, 15.034], [1.656, 6.678, 17.114], [0.69, 2.007, 12.36], [6.515, 7.503, 17.515], [4.322, 4.003, 17.93], [2.956, 1.079, 20.097], [6.81, 6.868, 9.866], [6.379, 8.515, 15.62], [3.09, 6.16, 19.33], [2.888, 6.231, 10.863]]}, "run_times": ["melt and quench of 2 cells with the learned potential PET-MAD, 64 runs (162 atoms): 2,210 to 11,181 s each on 4 vCPUs (AMD EPYC, Intel Xeon).", "r²SCAN relaxation, 127 runs (162 atoms): 112 to 1,257 s each on 16 vCPUs (AMD EPYC, Intel Xeon).", "HSE06 single point, 4 runs (162 atoms): 539 to 985 s each on 16 vCPUs (AMD EPYC, Intel Xeon)."]}